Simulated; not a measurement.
{"formula": "CdGeAs2", "space_group": "I-42d", "property": "piezoelectric response", "method": {"name": "r²SCAN+rVV10, from the Berry phases and stresses of strained cells, the Born charges and the vibrations at Γ, at 0 K, with the response to a field in r²SCAN", "program": "dft", "known_error": "In our tests of r²SCAN on three crystals like wurtzite, d₃₃ was 2 to 20% from the measured one, and a soft crystal's coefficients, or those whose electrons' and atoms' parts largely cancel, can be much further off."}, "notes": ["The coefficients are the independent ones of one domain, in Voigt's notation, with x along a and y in the plane of a and b. e is for a held strain, and d for a free crystal."], "caution": "Some of these results are doubtful; see the notes after them.", "values": {"largest_longitudinal_e_C_per_m2": null, "largest_longitudinal_d_pC_per_N": null, "largest_shear_d_pC_per_N": null, "size_of_hydrostatic_d_pC_per_N": null, "largest_longitudinal_g_mV_m_per_N": null, "largest_thickness_coupling_k2_percent": null, "largest_shear_thickness_coupling_k2_percent": null, "largest_clamped_film_e31f_C_per_m2": null, "largest_harvesting_figure_GPa": null, "e_C_per_m2": null, "d_pC_per_N": null}, "structure": {"cell": {"a": 5.956, "c": 11.243}, "sites": [["Cd", "4a", 0, 0, 0], ["Ge", "4b", 0, 0, 0.5], ["As", "8d", 0.2784, 0.25, 0.125]], "relaxed_in": "r²SCAN+rVV10", "starting_structure": "a calculated one from the Materials Project"}, "ground_state": {"method": "r²SCAN+rVV10", "program": "dft", "energy_above_hull_meV_per_atom": 0, "magnetic_order": "none"}, "notes_on_the_results": {"notes": ["The numbers that follow are only as calculated, and are too unsure to count as results. In r²SCAN+rVV10 the least direct gap is only 0.16 eV, which is too small for us to rely on the response to a field. The response to a field didn't converge with the k-points. The DFT code puts the error of ε∞ at 23.", "Piezoelectric stress coefficients, with x along a and y in the plane of a and b: e₁₄ = 0.10 and e₃₆ = −0.18 C/m². Strain coefficients, for a free crystal, as calculated but too unsure to count: d₁₄ = 2.4 and d₃₆ = −4.5 pC/N.", "Elastic constants, with the atoms free and no field: C₁₁ = 95.0, C₁₂ = 49.5, C₁₃ = 51.8, C₃₃ = 83.4, C₄₄ = 42.4 and C₆₆ = 39.8 GPa.", "The longitudinal e is largest in size along (x, y, z) = (0.58, 0.58, 0.58), at +0.01 C/m². Of that, −0.78 comes from the electrons with the atoms held, and +0.79 from the atoms' shifts.", "A plate's most nearly longitudinal thickness vibration has a coupling k² of under 0.1%, however the plate is cut. A shear thickness vibration's k² is up to 0.2%, with the normal along (x, y, z) = (0.66, 0.66, 0.37).", "In a film that its substrate holds in the plane, the transverse coefficient e₃₁,f, which is the charge on its faces for a stretch in the plane, is up to 0.18 C/m² in size, with the film's normal along (x, y, z) = (0.22, 0.22, 0.95). The harvesting figure e₃₁,f²/ε is up to 0.2 GPa, with the normal along (x, y, z) = (0.24, 0.24, 0.94), where the film's relative permittivity is 17.5.", "In size, the largest longitudinal d is 0.0 pC/N, along (x, y, z) = (0.58, 0.58, 0.58). The largest voltage coefficient g of a plate with electrodes on its faces, which is d over the free crystal's permittivity, both along its normal, is 0.3 mV m/N, along (x, y, z) = (0.58, 0.58, 0.57). The largest shear coefficient of any cut is 4.5 pC/N in size, with the field along c, and the shear in the plane normal to the field. The crystal isn't polar, so an equal pressure on all sides gives no polarisation.", "The electrons' and the atoms' parts largely cancel, so e and the figures that follow from it are rough.", "The remaining notes are on the crystal's structure and ground state.", "In r²SCAN+rVV10, a gap as narrow as this crystal's is often half the real one, or less."]}, "run_times": {"this_property": ["r²SCAN+rVV10 finite-difference Γ-point phonons with their ground state (8 atoms, 200 k-points): 2.0 min on 16 vCPUs (AMD EPYC).", "r²SCAN DFPT permittivity and Born charges with their ground state (8 atoms, 200 k-points, 800-point k-mesh for the field's response in a reduced basis): 3.2 min on 16 vCPUs (AMD EPYC).", "r²SCAN DFPT permittivity and Born charges with their ground state (8 atoms, 800 k-points, 1,920-point k-mesh for the field's response in a reduced basis): 15 min on 32 vCPUs (Intel Xeon).", "r²SCAN+rVV10 single point with Berry-phase polarisation (8 atoms, 8×8×8 k-mesh): 3.5 min on 4 vCPUs (Intel Xeon).", "r²SCAN+rVV10 single point with Berry-phase polarisation, 4 runs (8 atoms, 8×8×8 k-mesh): 69 s to 2.3 min each on 16 vCPUs, summing to 6.6 min.", "Together these used 11 vCPU-hours."]}}